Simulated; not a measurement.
{"formula": "RbTlAu2S2", "space_group": "Amm2", "property": "electric field gradients and quadrupole couplings", "method": {"name": "r²SCAN+rVV10", "program": "dft", "known_error": "These runs use's own PAW data, which differ from the ground state's."}, "notes": ["The gradients are for atoms at rest. Vzz is the tensor's principal value of largest size. A coupling is the size of eQVzz/h, for the isotope's tabulated quadrupole moment Q (Stone, IAEA, INDC(NDS)-0833, 2021). A site's number counts its element's sites in the structure's order.", "Spin–orbit coupling is left out, which can move the gradients at and beside Tl and Au. In our tests it moved some heavy elements' by next to nothing, and Bi's in Bi₂Se₃ by over half.", "We haven't compared a gradient at Tl with measurement, so the known error doesn't cover it.", "The remaining notes are on the crystal's structure and ground state.", "The gap in r²SCAN+rVV10 is typically 20 to 30% too narrow, by our tests.", "With spin–orbit coupling a gap in r²SCAN+rVV10 is usually too narrow, so it needn't be nearer the real one than the gap without."], "caution": "Some of these results are doubtful; see the notes after them.", "structure": {"cell": {"a": 6.385, "b": 6.419, "c": 8.065}, "sites": [["Rb", "2a", 0, 0, 0], ["Tl", "2b", 0.5, 0, 0.2778], ["Au", "4c", 0.2533, 0, 0.6129], ["S", "2a", 0, 0, 0.4067], ["S", "2b", 0.5, 0, 0.825]], "relaxed_in": "r²SCAN+rVV10", "starting_structure": "a calculated one from the Open Quantum Materials Database"}, "values": {"sites": {"Rb": {"Vzz_1e21_V_per_m2": -4.99, "asymmetry": 0.86, "isotope": "87Rb", "quadrupole_coupling_size_MHz": 16.1, "highest_NQR_line_MHz": 8.98}, "Tl": {"Vzz_1e21_V_per_m2": 12.8, "asymmetry": 0.38}, "Au": {"Vzz_1e21_V_per_m2": -53.4, "asymmetry": 0.08, "Vzz_axis": "towards a neighbouring S", "isotope": "197Au", "quadrupole_coupling_size_MHz": 707, "highest_NQR_line_MHz": 354}, "S1": {"Vzz_1e21_V_per_m2": -13.5, "asymmetry": 0.37, "isotope": "33S", "quadrupole_coupling_size_MHz": 22.6, "highest_NQR_line_MHz": 11.5}, "S2": {"Vzz_1e21_V_per_m2": -10.1, "asymmetry": 0.05, "isotope": "33S", "quadrupole_coupling_size_MHz": 16.9, "highest_NQR_line_MHz": 8.47}}}, "ground_state": {"method": "r²SCAN+rVV10", "program": "dft", "energy_above_hull_meV_per_atom": 19, "magnetic_order": "none"}, "notes_on_the_results": {"notes": ["Among the atoms of Au, Vzz lies along 2 different directions.", "By Löwdin's projections in the DFT code, Au's d orbitals hold 9.66 electrons, and dxy + dx²−y² − (dxz + dyz)/2 − dz² is +0.25, with z along the axis of Vzz. These counts move charge from anions to cations, so they compare only between sites with like neighbours, and to about 0.03 electron. A positive imbalance makes Vzz more positive, but uneven p orbitals, which aren't counted, often outweigh it.", "The gradient at Au is less sure than the known error says. Those of linear gold(I) were 11 to 38% too small, and those of square-planar gold(III) up to 1.9 mm/s off, most of all where the measured one is near zero.", "Where the asymmetry is near 1, Vzz's sign and axis say little."]}, "run_times": {"this_property": ["r²SCAN+rVV10 single point with electric field gradients (6 atoms, 216 k-points): 23 s on 4 vCPUs (Intel Xeon).", "r²SCAN+rVV10 single point (6 atoms, 216 k-points): 35 s on 4 vCPUs (Intel Xeon).", "Together these used 3.9 vCPU-minutes."]}}